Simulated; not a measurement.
{"formula": "SrLa3Cu2O8", "space_group": "Amm2", "property": "magnetocrystalline anisotropy and orbital moments", "method": {"name": "r²SCAN with spin–orbit coupling, by second variation with a local stand-in for r²SCAN's exchange–correlation kernel in the spins' response", "program": "dft", "known_error": "On 20 ferromagnetic metals in our tests, given their measured structures and orders, it had the measured easy direction for 15 and the anisotropy constant within a factor of two for 10, but another order can reverse its sign."}, "notes": ["These values belong to the calculated collinear order, which may well not be the real one, and another order would have others.", "The finest k-mesh has 2,400 points, with 109 empty bands and a smearing of 0.1 eV.", "An element's sites are numbered as they come in the structure.", "The remaining notes are on the crystal's structure and ground state.", "Without a U, r²SCAN can turn an insulating oxide or halide with moments into a metal.", "r²SCAN can give a metal moments that are too large, or that the real one lacks, and can choose the wrong order."], "caution": "The crystal's structure or ground state is in some doubt; see the notes after the results.", "structure": {"cell": {"a": 5.373, "b": 5.372, "c": 12.912}, "sites": [["Sr", "2a", 0, 0, 0], ["La", "2a", 0, 0, 0.2788], ["La", "2b", 0.5, 0, 0.5034], ["La", "2b", 0.5, 0, 0.7813], ["Cu", "2a", 0, 0, 0.6409], ["Cu", "2b", 0.5, 0, 0.1379], ["O", "2a", 0, 0, 0.4686], ["O", "2a", 0, 0, 0.8039], ["O", "2b", 0.5, 0, 0.3259], ["O", "2b", 0.5, 0, 0.9579], ["O", "8f", 0.2539, 0.2527, 0.6441]], "relaxed_in": "r²SCAN", "starting_structure": "a calculated one from the Materials Project"}, "values": {"anisotropy_constant_MJ_per_m3": null}, "ground_state": {"method": "r²SCAN", "program": "dft", "energy_above_hull_meV_per_atom": 9, "magnetic_order": "ferrimagnetic", "kind_of_order_is_decided_in_this_method": false}, "notes_on_the_results": {"notes": ["None of the figures below is given as a value, since it is an oxide or a halide that comes out as a metal, which is often false and then spoils the anisotropy.", "Spin–orbit coupling is added to the collinear state by second variation. In r²SCAN the spin moments within atomic spheres are Cu1 0.75, Cu2 −0.29, O1 0.12, O2 0.16, O4 0.04, O5 0.05 μB. The net spin moment gives μ₀M = 0.06 T.", "The easiest direction comes out as a. Spins along b cost 0.0039 meV per magnetic atom more, and along c, the hardest, 0.1493. The barrier between the first two is K = 0.0033 MJ/m³, to within about 0.0290 from the k-points and their smearing.", "Orbital moments within atomic spheres, in second variation, with the spins along a and then along b, and positive where parallel to the atom's spin: Cu1 0.055 and 0.054; Cu2 0.005 and 0.005 μB.", "The remaining notes are on the crystal's structure and ground state.", "The magnetic order is undecided, since the lowest states are too close to rank with confidence."]}, "run_times": {"this_property": ["r²SCAN single point with force-theorem magnetic anisotropy, 2 runs (14 atoms, 300 k-points, spin-polarised): 1.7 min and 4.8 min (2,400-point k-mesh for the non-self-consistent bands) on 16 vCPUs (AMD EPYC).", "pymatgen, Ewald sums of magnetic dipoles: 1 s on 4 vCPUs (AMD EPYC).", "Together these used 1.7 vCPU-hours."]}}